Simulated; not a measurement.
{"formula": "(H3O)I·2H2O", "space_group": "Cc", "property": "refractive index and optical absorption", "method": {"name": "r²SCAN+rVV10 by independent particles, moved to HSE06's gap, without excitons, local fields, phonons or spin–orbit coupling", "program": "dft", "known_error": "In our tests on three crystals of molecules or rare-gas atoms the refractive index was 6 to 9% too high, partly because their relaxed cells are denser than the measured ones."}, "notes": ["If p, d or f levels of I form a band edge, spin–orbit coupling mixes them, which can shrink the spread between polarisations.", "The onsets rest on HSE06's gap, which is too narrow in such crystals, and leave out excitons, which lower a real edge and so take back much of that error, or reverse it. In our two tests, that gap lay 0.3 and 0.4 eV above the measured edge of absorption.", "The remaining notes are on the crystal's structure and ground state.", "In a crystal of molecules, the gap in r²SCAN+rVV10 was typically 35 to 45% narrower than by G₀W₀ in our tests.", "With spin–orbit coupling a gap in r²SCAN+rVV10 is usually too narrow, so it needn't be nearer the real one than the gap without."], "caution": "Some of these results are doubtful; see the notes after them.", "structure": {"cell": {"a": 12.384, "b": 6.047, "c": 6.251, "beta": 90.26}, "sites": [["O", "4a", 0, 0.1516, 0], ["O", "4a", -0.0004, 0.3434, 0.3466], ["O", "4a", 0.1299, 0.2514, 0.6539], ["H", "4a", 0.0022, 0.2571, 0.1948], ["H", "4a", 0.052, 0.2065, 0.894], ["H", "4a", 0.0557, 0.2911, 0.4557], ["H", "4a", 0.1754, 0.1196, 0.6398], ["H", "4a", 0.1804, 0.3756, 0.667], ["H", "4a", 0.4295, 0.3335, 0.4295], ["H", "4a", 0.428, 0.1786, 0.9152], ["I", "4a", 0.2809, 0.2494, 0.157]], "relaxed_in": "r²SCAN+rVV10", "starting_structure": "a guess, made by putting other elements into another crystal's structure, and relaxing or resizing it with learned potentials"}, "values": {"refractive_index_at_long_wavelengths": 1.7, "electronic_permittivity": 2.91, "refractive_index_at_589_nm": 1.74, "birefringence_at_long_wavelengths": 0.012, "birefringence_at_589_nm": 0.009, "abbe_number": 33, "onset_of_direct_absorption_at_1_per_μm_eV": 4.88, "onset_above_band_gap_eV": 0.1, "onset_of_direct_absorption_at_10_per_μm_eV": 5.87, "direct_absorption_at_589_nm_per_μm": 0, "efficiency_of_an_ideal_solar_cell_0.5_μm_thick_by_direct_absorption_percent": 0.0}, "ground_state": {"method": "r²SCAN+rVV10", "program": "dft", "energy_above_hull_meV_per_atom": 0, "magnetic_order": "none"}, "notes_on_the_results": {"notes": ["Every transition is moved up by 0.65 eV, which makes the least direct gap 4.79 eV, as in HSE06. That is also its band gap, to within 0.02 eV.", "The transition across r²SCAN+rVV10's least direct gap, at Γ, is allowed: its Kane energy 2|p|²/m is 2.29 eV, as a mean over polarisations.", "Some polarisation reaches 1 per μm at 4.80 eV, and at 5.69 eV all of them do, a spread of 0.88 eV. The first polarisation lies perpendicular to the ab plane and the last along a, 90° apart.", "Up to 12 eV, the mean ε₂, smoothed by 0.1 eV, has peaks of 5.8 at 7.4 eV and 4.3 at 8.9 eV.", "Spin–orbit coupling, which is left out, narrows the least direct gap by 0.26 eV, and may move the onsets by as much."]}, "run_times": {"this_property": ["HSE06 single point with band energies (22 atoms, 3×3×3 k-mesh, bands at 3 k-points): 25 s on 16 vCPUs (Intel Xeon).", "r²SCAN+rVV10 single point with independent-particle optics (22 atoms, 90 k-points, 98 bands, k·p interpolation between the k-points): 26 s on 16 vCPUs (Intel Xeon).", "r²SCAN+rVV10 single point with independent-particle optics (22 atoms, 90 k-points, 1 k-point for the optics, 35 empty bands): 19 s on 16 vCPUs (Intel Xeon).", "Together these used 19 vCPU-minutes."]}}